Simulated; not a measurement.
{"formula": "Ca2GaRhO5", "space_group": "Cmc2_1", "property": "second-order optical susceptibility", "method": {"name": "r²SCAN perturbation theory to third order, for the electrons at low frequency with the ions held", "program": "The DFT code, with our own scripts for the figures over directions", "known_error": "In our tests on 17 crystals with gaps over 1.5 eV in r²SCAN, a main entry was typically 15% from the one measured with infrared light and at worst 3 times it, in NaNO₂, and small entries were far rougher."}, "notes": ["The response has local fields but no excitons, and keeps r²SCAN's own gap, which is about 1.9 eV on its k-mesh, though a mesh can miss the band edges.", "d is half of χ⁽²⁾, in Voigt's notation with x, y and z along a, b and c. Symmetry, and Kleinman's at low frequency, gives the entries that aren't listed, and all change sign in the inverted crystal.", "A powder's d is Kurtz and Perry's root mean square over orientations, which ignores phase matching. The largest d is a size, without its sign.", "The remaining notes are on the crystal's structure and ground state.", "In our tests on compounds of Rh, Ir, Pd, Pt or Au with oxygen or a halogen, the gap in r²SCAN was typically 30 to 50% narrower than HSE06's, which may itself be too wide."], "values": {"powder_d_pm_per_V": 2.24, "largest_d_with_pump_and_harmonic_polarised_alike_pm_per_V": 3.39, "light_polarised_for_that_d": "at θ = 45° from z and φ = 90° from x", "d_pm_per_V": {"d33": 2.42, "d32": 2.39, "d31": -2.28}, "refractive_indices_for_light_polarised": {"along a": 2.375, "along b": 2.241, "along c": 2.046}, "miller_ratio_pm_per_V": 0.036}, "structure": {"cell": {"a": 3.219, "b": 12.875, "c": 10.188}, "sites": [["Ca", "4a", 0, 0.0976, 0], ["Ca", "4a", 0, 0.1455, 0.3691], ["Ga", "4a", 0, 0.466, 0.2206], ["Rh", "4a", 0, 0.2193, 0.642], ["O", "4a", 0, 0.0616, 0.6294], ["O", "4a", 0, 0.2726, 0.011], ["O", "4a", 0, 0.3085, 0.2651], ["O", "4a", 0, 0.3823, 0.6697], ["O", "4a", 0, 0.4961, 0.8931]], "relaxed_in": "r²SCAN", "starting_structure": "a calculated one from the Alexandria database"}, "ground_state": {"method": "r²SCAN", "program": "dft", "energy_above_hull_meV_per_atom": 28, "magnetic_order": "none"}, "notes_on_the_results": {"notes": ["Miller's ratio is the powder's d over the cube of the mean linear susceptibility. The run bounds its own numerical error at 0.03 pm/V in an entry of d."]}, "run_times": {"this_property": ["r²SCAN DFPT Raman tensors and χ⁽²⁾ with their ground state (18 atoms, 147 k-points, further k-points of its own for the field's response): 2.3 min on 16 vCPUs (Intel Xeon)."]}}